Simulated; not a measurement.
{"formula": "Ca4Al2Si2O11", "space_group": "C2", "property": "surface energy and band edges", "of": {"face": "(1 1 0)", "terminations": ["O, with Al at 0.31 Å, O at 0.63 Å and O at 1.00 Å beneath it as cut", "CaO, with O at 0.11 Å beneath it as cut"]}, "method": {"name": "r²SCAN on a slab", "program": "dft"}, "notes": ["The cut parts a slightly buckled plane of atoms, and a face that ends in the whole plane can have very different values.", "The slab's two sides differ, so its energy and stress are their means, and any pair of numbers is in the order of the terminations.", "The slab is bare and stoichiometric. A learned potential (PET-OMat) chose its cut.", "The remaining notes are on the crystal's structure and ground state.", "The gap in r²SCAN is typically 20 to 30% too narrow, by our tests."], "caution": "Some of these results are doubtful; see the notes after them.", "structure": {"cell": {"a": 9.146, "b": 5.206, "c": 9.125, "beta": 109.52}, "sites": [["Ca", "2a", 0, 0, 0], ["Ca", "2b", 0, 0.5685, 0.5], ["Ca", "4c", 0.2382, 0.5061, 0.2215], ["Al", "4c", 0.1277, 0.507, 0.8793], ["Si", "4c", 0.1095, 0.0157, 0.3389], ["O", "2a", 0, 0.5334, 0], ["O", "4c", 0.0163, 0.7931, 0.7535], ["O", "4c", 0.0203, 0.2893, 0.2812], ["O", "4c", 0.1662, 0.9541, 0.5193], ["O", "4c", 0.2249, 0.2251, 0.9906], ["O", "4c", 0.2483, 0.9957, 0.2622]], "relaxed_in": "r²SCAN", "starting_structure": "a calculated one from the Materials Cloud three-dimensional crystals database, as copied in the data set Massive Atomic Diversity", "slab": {"atoms": 95, "thickness_A": 22.3, "surface_cell": {"a": 5.26, "b": 9.11, "gamma": 106.7}}}, "values": {"mean_surface_energy_J_per_m2": null, "ionisation_energy_eV": null, "electron_affinity_eV": null}, "ground_state": {"method": "r²SCAN", "program": "dft", "energy_above_hull_meV_per_atom": 34, "magnetic_order": "none"}, "notes_on_the_results": {"notes": ["As cut, the slab has an electric field inside, from a polar cut or from charge that passes between its sides, and it wasn't relaxed. Another termination of this face needn't have one. Such a field tilts a slab's levels, and makes its energy depend on its thickness. So its figures are unreliable, and none is given as a value.", "The cut breaks 23.9 Ca–O (2.37 to 2.93 Å), 6.5 Al–O (1.84 to 1.98 Å) and 2.2 Si–O (1.64 Å) bonds per nm², besides 2.2 Ca–O (3.17 Å) contacts, for the two new faces together."], "on_the_method": {"known_error": "None applies, since it gives no value."}}, "run_times": {"this_property": ["The learned potential PET-OMat, first guess at the structure, which DFT may not use (19 atoms): 9 s on 4 vCPUs (Intel Xeon).", "The learned potential PET-OMat, screening and relaxations of candidate slabs, 4 runs (at most 128 atoms): from 2.0 min (1 face) to 12 min (15 faces) on 16 vCPUs (AMD EPYC), summing to 24 min.", "r²SCAN single point, 23 runs: from 13 s (57 atoms, 6 k-points, cell with vacuum) to 4.7 min (95 atoms, 66 k-points, cell with vacuum) on 16 vCPUs, summing to 34 min.", "r²SCAN single point, 5 runs: from 16 s (19 atoms, 72 k-points) to 2.9 min (57 atoms, 12 k-points, cell with vacuum) on 4 vCPUs, summing to 4.7 min.", "r²SCAN single point, 2 runs (cell with vacuum): 40 s (114 atoms, 6 k-points) and 47 s (76 atoms, 9 k-points) on 16 vCPUs (AMD EPYC).", "r²SCAN relaxation in a fixed cell (114 atoms, 4 k-points, cell with vacuum, 12 steps): 2.0 min on 16 vCPUs (AMD EPYC).", "r²SCAN relaxation in a fixed cell, 2 runs (cell with vacuum, 6 steps): 66 s (57 atoms, 8 k-points) and 75 s (76 atoms, 4 k-points) on 4 vCPUs (AMD EPYC).", "r²SCAN relaxation in a fixed cell, 7 runs (cell with vacuum): from 27 s (57 atoms, 8 k-points, 7 steps) to 2.7 min (190 atoms, 4 k-points, 8 steps) on 16 vCPUs (AMD EPYC), summing to 7.7 min.", "r²SCAN single point with band energies, 5 runs (cell with vacuum): from 95 s (95 atoms, 12 k-points, bands at 18 k-points) to 5.5 min (190 atoms, 6 k-points, bands at 14 k-points) on 16 vCPUs (AMD EPYC), summing to 14 min.", "r²SCAN single point with band energies, 2 runs (19 atoms, bands at 1 k-point): 9 s (24 k-points) and 9 s (32 k-points) on 4 vCPUs (AMD EPYC).", "HSE06 single point with band energies (19 atoms, 24 k-points, bands at 1 k-point): 22 s on 16 vCPUs (AMD EPYC).", "HSE06 single point, 5 runs (cell with vacuum): from 64 s (57 atoms, 6 k-points) to 2.7 min (114 atoms, 4 k-points) on 16 vCPUs (AMD EPYC), summing to 7.7 min.", "Together these used 25 vCPU-hours.", "These runs were for 7 cuts of its faces together."]}}